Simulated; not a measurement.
{"formula": "AgCuIn2Se4", "space_group": "I-42m", "property": "relaxed structure and formation energy", "method": {"name": "r²SCAN+rVV10", "program": "dft", "known_error": "On compounds with a large volume per atom in our tests, it missed measured formation enthalpies by 0.06 eV per atom and volumes by 1.7% on average. Its competing phases and elements may have used any of our builds. Put on one zero, their energies agreed within 0.13 meV per atom in nine of ten, but about one magnetic run in fifty ended in another state."}, "notes": ["A learned potential took the relaxation's first steps, and DFT finished it. No distortion of lower symmetry was looked for, except any that an order of spins or orbitals brings, so the crystal may be unstable against one.", "The hull is built from a list of measured and predicted phases of these elements, in the same method. Most of those were relaxed by a learned potential and then loosely by DFT, which in a few left the potential's cell as it was.", "In our tests the cohesive energies of 22 transition metals missed by 0.4 eV per atom on average, and a compound carries its elements' errors in proportion.", "The formation energy is relative to fcc Ag, fcc Cu, fcc In and trigonal Se.", "r²SCAN+rVV10 puts Cu's and Ag's filled d levels too high, so such a compound's gap is typically 0.6 to 1.1 eV too narrow, and can close."], "caution": "Some of these results are doubtful; see the notes after them.", "values": {"formation_energy_eV_per_atom": -0.512, "energy_above_hull_meV_per_atom": 6, "cohesive_energy_eV_per_atom": 3.44, "band_gap_eV": 0.0, "states_at_fermi_level_per_eV_per_atom": 0.003, "unenhanced_sommerfeld_coefficient_mJ_per_K2_per_mol_of_atoms": 0.007, "density_g_per_cm3": 5.77, "volume_Å3_per_atom": 25.8, "magnetic_order": "none", "dimensions_of_bonding": 3, "is_polar": false, "nearest_neighbours_Å": {"Cu–Se": 2.4, "In–Se": 2.61, "Ag–Se": 2.62}, "neighbours": {"Ag": "4 Se at 2.62 Å [AgSe₄ tetrahedron, angles 106 to 116°]", "Cu": "4 Se at 2.40 Å [CuSe₄ tetrahedron]", "In": "4 Se at 2.61 Å [InSe₄ tetrahedron]", "Se": "1 Cu at 2.40 Å, 2 In at 2.61 Å and 1 Ag at 2.62 Å"}, "lowest_mixture_of_other_formulas": [{"formula": "AgInSe2", "space_group": "I-42d", "share_of_atoms": 0.5, "formation_energy_eV_per_atom": -0.499, "structure_is_from": "the Materials Project"}, {"formula": "CuInSe2", "space_group": "I-42d", "share_of_atoms": 0.5, "formation_energy_eV_per_atom": -0.537, "structure_is_from": "the Materials Project"}], "energy_above_that_mixture_meV_per_atom": 6}, "measured": ["Measured on In2CuAgSe4 (alloy, I-42d): band gap 1.09 eV (film, 300 K, optical transmission).", "Measured on In2CuAgSe4 (alloy, I-42d): band gap 1.14 eV (film, optical absorption)."], "structure": {"cell": {"a": 5.921, "c": 11.774}, "sites": [["Ag", "2a", 0, 0, 0], ["Cu", "2b", 0, 0, 0.5], ["In", "4d", 0, 0.5, 0.25], ["Se", "8i", 0.2338, 0.2338, 0.3825]], "relaxed_in": "r²SCAN+rVV10", "before_relaxation": {"source": "a calculated one from the Alexandria database", "space_group": "I-42m", "cell": {"a": 6.025, "c": 11.974}, "sites": [["Ag", "2a", 0, 0, 0], ["Cu", "2b", 0, 0, 0.5], ["In", "4d", 0, 0.5, 0.25], ["Se", "8i", 0.2339, 0.2339, 0.3829]]}}, "notes_on_the_results": {"notes": ["The states at the Fermi level are averaged over about 0.1 eV. The mesh of k-points doesn't resolve so few, so they and the Sommerfeld coefficient are only rough.", "Through its 4 Se, Ag shares corners with 4 Cu and 8 In. Through its 4 Se, Cu shares corners with 4 Ag and 8 In. Through its 4 Se, In shares corners with 4 Ag, 4 Cu and 4 In (In–Se–In 106°).", "Another structure of this formula, one from the Materials Project in space group I-4, lies 1 meV per atom below the crystal, which counts as a tie, and has nearly the same volume.", "No lower state came from starting with parallel spins.", "Any gap is under 0.05 eV, as the valence and conduction bands touch or nearly do. They are at most 0.01 eV apart."]}, "run_times": {"relaxation_and_ground_state": ["The learned potential PET-MAD, first guess at the structure, which DFT may not use (8 atoms): 10 s on 4 vCPUs (AMD EPYC).", "r²SCAN+rVV10 single point, 5 runs (8 atoms): from 11 s (147 k-points, light settings) to 20 s (432 k-points) on 4 vCPUs (AMD EPYC), summing to 74 s.", "r²SCAN+rVV10 relaxation (8 atoms, 200 k-points, 5 steps): 9 s on 16 vCPUs (AMD EPYC).", "r²SCAN+rVV10 single point with band energies, 2 runs (8 atoms, 245 k-points): 11 s (bands at 105 k-points) and 20 s (bands at 301 k-points) on 16 vCPUs (AMD EPYC).", "r²SCAN+rVV10 single point with band energies (8 atoms, 245 k-points, bands at 3 k-points): 14 s on 4 vCPUs (AMD EPYC).", "Together these used 17 vCPU-minutes."]}}